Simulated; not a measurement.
{"property": "XPS core-level shifts at a defect", "host": "hexagonal La₂O₃", "formula": "La2O3", "space_group": "P-3m1", "defect": "Si on a site of La next to Sr on a site of La", "symbol": "Si_La–Sr_La(-2)", "charge": -2, "series": ["Core-level shifts of Sr in hexagonal La₂O₃", "Core-level shifts of Si in hexagonal La₂O₃", "Core-level shifts of the host's atoms around a guest on a site of La next to Sr on a site of La in hexagonal La₂O₃"], "method": "Every value is calculated by DFT, and not measured, in the plane-wave PAW program VASP 6.6.1. The cell has 120 sites, on a lattice from r²SCAN in our DFT code, with one mean-value k-point, a cutoff of 410 eV and the PAW files La, O, Si_GW and Sr_sv. The start is the lowest state of this charge in an earlier search of many sites, shapes and spins, in r²SCAN and HSE06. Its relaxation is in the meta-GGA r²SCAN, as a closed shell. That state's bonds, charges and core levels are used to choose at most three atoms, within 5.5 Å of the defect. On that structure, r²SCAN, the screened hybrid HSE06 and the GGA PBEsol give each one's binding energy as the difference of two total energies (ΔSCF), without and with a whole core hole. Its electron leaves the cell, the valence electrons relax, and the atoms and the other core electrons are held. The hole has no spin, and there is no spin–orbit coupling. Such an energy holds a constant of the PAW file, so only its shift is given, from a reference in the same supercell. Our own code aligns each cell with the perfect one by its far atoms' core levels, and takes out the potential of a charged defect's images, as Kumagai and Oba's point charges (Phys. Rev. B 89, 195205) in the crystal's calculated static permittivity. Bader charges are from critic2, with the smooth valence density summed in the whole density's basins, so they can differ from all-electron ones. The warm-ups start from neutral atoms' density, which in a charged cell draws a harmless warning from VASP's mixer (BRMIX).", "definitions": "A positive shift is to a higher binding energy. It's that between two peaks of one sample, with one Fermi level, in the limit of few defects. A defect that moves the Fermi level also moves all the peaks together, which isn't counted. A charged defect's own potential is counted, with no screening by free carriers or by a nearby defect of the other sign. The initial-state part is from the Kohn–Sham core level in the ground state, and the screening part is the rest, which is negative where the electrons screen the hole better than at the reference. The final state is the one that an SCF with a closed shell reached, and there are no satellites, widths or intensities. Few atoms lie beside a dilute defect, so a shift doesn't show that its peak could be seen. A small v is a vacancy.", "lab_check": "This method missed its lab check, whose mark was a mean miss of 25%. On 36 shifts of a host's atom with one or two known bonds changed, r²SCAN's mean miss was 0.63 eV, or 56% of the measured shifts' mean size (59% in HSE06 and 52% in PBEsol). Of the 34 that were measured at 0.3 eV or more, it gave 33 the right sign and 1 almost no shift, but it gave the smaller shift of Si–H in silicon the wrong sign. All are lines of O, C, Si, Ge or As, so no metal's line was checked, and none was measured at a lone defect in a bulk crystal. They are of the same bond at a surface, at an interface or in a film, where its strain, screening and charge differ. Our shift was too large in 13 of the 14 where our defect was charged (mostly O–H), and too small in 15 of the 22 where it was neutral. On 6 shifts between two forms of a guest, mostly in heavily doped or implanted samples, r²SCAN's mean miss was 2.55 eV (89%), with every sign right. Most of that miss is from two shifts in SiO₂ between forms of opposite charge, which it made about 2.5 times too large.", "known_error": "In our tests in r²SCAN, a cell about twice as large moved 35 shifts at 16 charged defects by a mean 0.02 eV (1.5% of their mean size) and at most 0.08, and 12 shifts at 6 neutral ones by a mean 0.04 eV (6%) and at most 0.15, at a deep defect in silicon. A cutoff of 600 eV with harder PAW files for the light elements moved 20 shifts by a mean 0.01 eV (0.7%). Like atoms' core levels in the perfect cells differ by up to 0.04 eV, and mostly by under 0.01, so a shift of under 0.1 eV means little. Searching 61 defects again, with three times the random moves, found a lower state at 7 of their 183 stable charges (4%).", "notes": ["In our tests on a few gas molecules, the frozen core of this PAW file for Si made Si 2p shifts about 10% larger than all-electron ΔSCF's in PySCF with bonds to F or Cl, and about 20% with bonds to O."], "lines": [{"line": "Sr 3d", "atom": "Sr1", "which": "the defect's own Sr", "neighbours_in_r²SCAN": "7 O at 2.44 to 3.03 Å", "Bader_charge_in_r²SCAN_e": 1.58, "against": "the line of Sr_La(-1) in the same crystal", "shift_eV": {"r²SCAN": 0.3, "HSE06": 0.31, "PBEsol": 0.29}, "agreement_between_methods": "The three methods agree on the sign. They span 0.02 eV, or 7% of their mean size.", "parts_in_r²SCAN_eV": {"initial_state": 0.28, "screening": 0.02}, "alignment_and_images_included_in_r²SCAN_eV": -0.18, "reference_sites_in_r²SCAN": [{"neighbours": "7 O at 2.44 to 2.85 Å", "Bader_charge_e": 1.57}]}, {"line": "Si 2p", "atom": "Si2", "which": "the defect's own Si", "neighbours_in_r²SCAN": "3 O at 1.71 to 1.82 Å", "Bader_charge_in_r²SCAN_e": 1.77, "against": "the line of Si_La(+1) in the same crystal", "shift_eV": {"r²SCAN": -1.78, "HSE06": -1.75, "PBEsol": -1.52}, "agreement_between_methods": "The three methods agree on the sign. They span 0.26 eV, or 15% of their mean size.", "parts_in_r²SCAN_eV": {"initial_state": -1.19, "screening": -0.59}, "alignment_and_images_included_in_r²SCAN_eV": -0.35, "reference_sites_in_r²SCAN": [{"neighbours": "4 O at 1.65 to 1.68 Å", "Bader_charge_e": 3.15}]}, {"line": "O 1s", "atom": "O3", "which": "the O whose bonds the defect changes most, or one of several such, which is on or near a site of its own, 1.7 Å from the nearest part of the defect", "neighbours_in_r²SCAN": "1 Si at 1.71 Å, 2 La at 2.50 to 2.57 Å and 1 Sr at 2.75 Å", "Bader_charge_in_r²SCAN_e": -1.56, "against": "the line of O on the same kind of site in the perfect crystal", "shift_eV": {"r²SCAN": 0.49, "HSE06": 0.45, "PBEsol": 0.4}, "shift_from_the_mean_line_of_all_its_sites_eV": {"r²SCAN": 0.62, "HSE06": 0.58, "PBEsol": 0.53}, "agreement_between_methods": "The three methods agree on the sign. They span 0.09 eV, or 20% of their mean size.", "parts_in_r²SCAN_eV": {"initial_state": 0.21, "screening": 0.28}, "alignment_and_images_included_in_r²SCAN_eV": -0.39, "reference_sites_in_r²SCAN": [{"share": 0.33, "neighbours": "6 La at 2.73 Å", "Bader_charge_e": -1.44, "shift_from_the_mean_eV": -0.26}, {"is_this_atom's": true, "share": 0.67, "neighbours": "4 La at 2.37 to 2.45 Å", "Bader_charge_e": -1.36, "shift_from_the_mean_eV": 0.13}]}], "structure_in_r²SCAN": {"shape": "One Sr lies on a 7-fold site of La, with 7 O at 2.44 to 3.03 Å. One Si lies 0.96 Å from a 7-fold site of La, with 3 O at 1.71 to 1.82 Å. Those two atoms are 3.88 Å apart. Of the host's other atoms, these have drawn together: O–La from 3.68 to 2.64 Å.", "largest_force_eV_per_Å": 0.03, "triplet_above_the_closed_shell_at_this_structure_and_k_point_eV": 2.42, "nearest_and_most_shifted_atoms": {"columns": "atom, x, y and z (Å from the defect's middle), Bader charge (e), and initial-state shift (eV; La 3d, O 1s, Si 2p and Sr 3d) from its own site in the perfect crystal, or for one of the defect's own atoms from its reference", "rows": ["Sr1 0.556 1.853 -0.169 +1.58 +0.28", "Si2 -0.555 -1.853 0.169 +1.77 -1.19", "O3 0.385 -0.810 -0.813 -1.56 +0.21", "O4 -1.044 -3.202 -0.787 -1.55 +0.28", "O5 0.786 -2.645 1.114 -1.56 +0.52", "O6 -1.339 3.206 -0.912 -1.38 -0.43", "O7 2.608 3.102 -0.814 -1.39 -0.35", "O8 0.629 1.851 -2.661 -1.39 -0.28", "O9 -1.455 1.270 1.522 -1.42 -0.63", "O10 2.575 0.693 1.308 -1.46 -0.19", "O11 0.634 4.435 1.421 -1.44 -0.24", "La12 -1.414 -3.598 2.786 +2.06 -0.07", "La13 0.726 -4.878 -0.193 +2.08 -0.20", "La14 2.711 -1.468 -0.187 +2.08 -0.23", "La15 0.585 -0.194 2.801 +2.06 -0.03", "O16 -3.619 -2.823 1.389 -1.40 -0.48", "O17 -3.432 -0.190 -0.968 -1.34 -0.55", "La18 -3.208 1.968 -0.223 +2.07 -0.36", "La19 -1.327 3.219 2.851 +2.08 -0.52", "O20 -1.359 -1.379 -3.588 -1.36 -0.45"]}, "references": {"Si_La(+1)": "One Si lies 0.91 Å from a 7-fold site of La, with 4 O at 1.65 to 1.68 Å.", "Sr_La(-1)": "One Sr lies on a 7-fold site of La, with 7 O at 2.44 to 2.85 Å."}, "primitive_cell_Å": ["3.9352 0.0000 0.0000", "-1.9676 3.4080 0.0000", "0.0000 0.0000 6.1270"], "supercell_matrix": [[2, 4, 0], [2, -2, 0], [-1, -2, -2]], "nearest_image_Å": 13.6}, "run_times": ["r²SCAN relaxation in VASP, with core levels and a triplet's single point, 3 runs (120 atoms): 2,073 to 5,527 s each on 16 vCPUs (AMD EPYC, Intel Xeon).", "r²SCAN relaxation of the perfect cell in VASP, with core levels (120 atoms): 1,021 s on 16 vCPUs (AMD EPYC).", "r²SCAN single point in VASP, and its Bader charges in critic2, 4 runs (120 atoms): 353 to 2,081 s each on 16 vCPUs (AMD EPYC).", "r²SCAN single points without a core hole and with each, in VASP, from a semilocal warm-up, 4 runs (120 atoms): 1,862 to 2,602 s each on 16 vCPUs (AMD EPYC).", "HSE06 single point without a core hole, in VASP, from a semilocal warm-up, 4 runs (120 atoms): 1,589 to 1,800 s each on 16 vCPUs (AMD EPYC, Intel Xeon).", "HSE06 single point with a core hole, in VASP, from a semilocal warm-up, 7 runs (120 atoms): 1,027 to 2,911 s each on 16 vCPUs (AMD EPYC, Intel Xeon).", "PBEsol single points without a core hole and with each, in VASP, from a semilocal warm-up, 4 runs (120 atoms): 431 to 1,007 s each on 16 vCPUs (AMD EPYC).", "PBEsol single point without a core hole, in VASP, from a semilocal warm-up (120 atoms): 292 s on 16 vCPUs (AMD EPYC)."]}